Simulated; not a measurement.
{"title": "Selective deposition: Hf(NMe₂)₄ [tetrakis(dimethylamido)hafnium] on a layer of the inhibitor BuSH [butanethiol] on bare amorphous HfO₂", "layer": {"each_molecule_binds_by": "BuSH → C₄H₉S* + H*", "molecules_in_the_full_cell": 1, "molecules_per_nm2": 0.8, "note": "The layer is taken as given here, whether or not it would form and last at a process's temperature."}, "notation": "A star marks what is bound to the surface, and an inhibitor's group is written as its formula in square brackets.", "series": [{"series": "Selective deposition: Hf(NMe₂)₄ [tetrakis(dimethylamido)hafnium] on a layer of BuSH [butanethiol] on each surface", "what_changes": "the surface"}, {"series": "Selective deposition: each precursor on a layer of BuSH [butanethiol] on bare amorphous HfO₂", "what_changes": "the precursor"}, {"series": "Selective deposition: Hf(NMe₂)₄ [tetrakis(dimethylamido)hafnium] on a layer of each inhibitor on bare amorphous HfO₂", "what_changes": "the inhibitor"}], "method": {"slab": "The slab was cut from a glass that the learned potential PET-MAD-S 1.6 quenched from the melt, and that r²SCAN+rVV10 relaxed to zero stress. Its lower part is held, and carries three split water molecules. That potential placed the water, and annealed the slab, and r²SCAN+rVV10 then chose among several forms. Learned potentials proposed the layer's packing. For this record DFT relaxed all but the 49 held atoms of the slab's 108 (Hf₂₈C₄H₁₆SO₅₉), in a periodic cell of 11.05 by 10.82 Å at 92° (1.19 nm²) that is 30 Å high.", "dft": "Plane-wave PAW DFT, with a cutoff of 540 eV (around which the plane waves fade out), the Γ point alone, Gaussian smearing of 0.01 eV and a dipole correction. Each gas is one molecule in a box, at the same cutoff. Structures were converged on r²SCAN+rVV10's own forces, to 0.05 eV/Å, or at worst 0.1, unless a doubt says otherwise, by our optimiser, in which a learned potential only chooses the next point. Each energy is then a single point with a search for lower electronic states, magnetic ones included. The values in HSE06-D3(BJ), optB88-vdW, rev-vdW-DF2 and ωB97M-V are such single points on r²SCAN+rVV10's structures, and not those methods' own minima or saddles.", "search": "The structures were proposed by the potential PET-MAD (PET-MAD-S 1.6, learned from r²SCAN without spin), with D3(BJ) added. For binding, the whole precursor was dropped on the layer from up to 32 starts, and the lowest were briefly annealed with the layer. A reaction's own start counts as bound too, unless the potential's way in to it has a hump that would hinder it. A lower start behind such a hump is noted, or listed as a reaction if it binds by over 1.8 eV. Each search's energies count from the lowest, in DFT, of a few forms of the layer alone, among them any lower one that it had itself made. These reactions were searched, unless a note says otherwise: the sort that is fastest on the clean face and up to two others, at the roomiest places that the layer leaves, and the likeliest of a few sorts of attack on the inhibitor. For each, the precursor was lowered into the layer from up to 32 starts, held with its bonds half made, and annealed. The lowest structures were climbed to saddles, or scanned along those bonds. Where the top was low, the precursor was also drawn back out by stages, to look for a higher point on its way in. DFT then converged the best path's top and its products, but didn't follow the path between them. A saddle has a negative curvature in DFT along the reacting bonds, and may have soft unstable motions besides. Where none was reached, the top is a structure that springs held, without the springs' energy, which can lie above or below the true saddle. Where the way in has a top too, the values are for the one whose free energy at 500 K is estimated to be higher, and each rate takes whichever is higher by its own method and temperature. A second learned potential also annealed some of the best structures, and its structure is used where DFT found that clearly lower. A lower pose or path, or another reaction altogether, may exist.", "warnings": "The optimiser's points go through the program's interface for dynamics, which can warn of a trajectory's energy whenever the search jumps to an unrelated structure. A real change of electronic state at a given structure shows against its single point, and is then listed as a doubt.", "states": "All of these are r²SCAN+rVV10's, unless a key names another method. An atom's number is its place in the cell, and a bonded neighbour is any atom within about 1.3 times the sum of the covalent radii, which at a saddle can be a mere contact. Energies count from the surface before the step, with any arriving gas far away. A slab's gap and edges are those of the whole thin slab at its k-points, surface states and underside included, so they aren't the material's own. The dipole is the whole cell's, and is positive where its positive end is on top. The room above a site is the mean distance to the inhibitors' nearest heavy atom from points 1.5, 3 and 4.5 Å above it, each counted up to 6 Å. Positions are those of the precursor and the atoms that hold it, with the vacuum along +z.", "rates": "Rates are by transition-state theory, from each named method's energies on r²SCAN+rVV10's structures, with a value for each temperature. The spread is the range of the methods' logarithms. rev-vdW-DF2 and optB88-vdW are close kin, so their agreement shows little. Gases are ideal, with their translation, rigid rotation, symmetry number and spin. Calculated vibrations are r²SCAN+rVV10's harmonic ones, of the whole molecule and of the surface's light atoms that it engages. A small imaginary one counts as real, and any under 50 cm⁻¹ is raised to that. Estimated vibrations come from a rule of ours, which turns a gas's rigid motions into soft vibrations and is fitted to calculated ones, so their prefactors are only typical ones. On 919 calculated states, most of them outside that fit, it misses the free energy's thermal part by 12% on average (about 13-fold in a rate at 280 °C), and by far more with bulky ligands, so it's shifted to match a like calculated state where there is one. For a bulky precursor that is bonded or reacting on an insulator's layer, that shift instead comes from fits of ours to how tightly its structure is held, made on about 4,000 calculated states. With each face left out in turn, they miss those states' thermal part by 5% on average (about threefold in a rate at 250 °C). They're less sure in the most crowded states, and at a top that is no saddle. Every site is taken to cover 0.2 nm², to match the calculated one, to ignore its neighbours and to trap each molecule that strikes it while it's empty. Desorption follows from that by detailed balance. “At once” marks a constant over kT/h, about 10¹³ s⁻¹, where this theory fails and no spread is given. A reaction's rate is how fast an unreacted site is converted for good, if that were its only reaction. A product can fall back until its by-product leaves, or until a further step uses it up, which is assumed to take a second. Only the time that a site spends unreacted is counted, so a rate can exceed that step's. The rate includes the wait for a molecule, so it can't exceed the collisions, and methods that all reach that limit may still differ on the barrier. Tunnelling, other conformers and a weakly bound molecule's free gliding are left out, so the spread isn't the whole error. These are single steps on an ideal face, and not rates of growth."}, "known_errors": ["This method's transition states missed our check against measurements: r²SCAN+rVV10 put 18 of 19, mostly of small molecules on silicon and metals, lower against the gas than experiments do, and was off by 0.38 eV on average (76% of their mean size, or 3.7 decades in a rate at 250 °C), and rev-vdW-DF2 by 0.30 eV (59%). A second check judged r²SCAN+rVV10's mean errors by pass marks that we fixed beforehand. Its measurements are mostly of small molecules, and its desorptions mostly of weakly bound ones, near 200 K. The 55 free-energy barriers to desorption from metals were 22% off, mostly too high, which passes, but is no better than guessing one value for all (rev-vdW-DF2 was 30% off, mostly too low, and misses). Without Au and Ag r²SCAN+rVV10's error is 32%, which would miss. The 31 on bare oxides and graphite were 18% off, which passes (rev-vdW-DF2 was 29% off, and misses). The 20 prefactors of desorption were 1.5 decades off, mostly too high, which only just passes, but is no better than guessing one value for all. The 16 free-energy barriers to a first reaction on metals were 26% off, mostly too low, which misses (rev-vdW-DF2 was 26% off, mostly too low, and misses). The 14 free-energy barriers to a layer's decomposition on metals were 51% off, mostly too high, which misses, and is no better than guessing one value for all (rev-vdW-DF2 was 50% off, and misses). The worst was four times too high, in a perfect layer that left its fragments no free site, and 3 more layers gave no value. The 10 chances that a precursor reacts at a collision were 4.2 decades off, too high in 8, which misses, and is no better than guessing one value for all (rev-vdW-DF2 was 4.0 decades off, too high in 8, and misses). About half of those references are our estimates from the dose that saturates a face, whereas the calculation is for its best site. The 12 chances that H₂ or CH₄ reacts at a collision with a metal were 1.6 decades off, too high in 12, which passes (rev-vdW-DF2 was 1.0 decades off, too high in 10, and passes). The 43 full layers' densities were 27% off, which misses. On metals the outcome was right for 42 of 43 molecules that react on heating, and 18 of 27 that leave whole, which misses. Another 5 of its slowest cases hadn't ended. No rate was checked for a precursor of Mo, Ru or Hf, on a native oxide, or for any precursor on a layer.", "The layer is one packing in a small periodic cell, on an ideal slab, and a missing molecule repeats in every cell. A real layer has a range of gaps, and boundaries and dirt, and can spread aside to make room. A co-reactant can also change it, as by hydrolysing a silane's remaining ligands. So these numbers don't say whether a real film grows. No barrier in a layer has been checked against a measurement.", "Forty cases on layers were searched again, from another seed and with twice the effort. In r²SCAN+rVV10, 76 bound states moved by 0.06 eV on average (5% of the binding), and three were lower by 0.2 to 0.9 eV. 126 reactions' tops moved by 0.15 eV (13% of their mean distance from the gas's level): 12 were lower by 0.2 to 1.3 eV, and 14 higher by 0.2 to 1.0. So the fastest rate at 250 °C moved over a hundredfold on 17 of 75 faces. Both searches share their potentials and their rules for sites, and can miss the same path.", "Outside the rates, energies are electronic ones, extrapolated to no smearing, with no zero-point, thermal or entropy terms and no spin–orbit coupling. They hold for this slab and coverage, and the slab's size wasn't varied for this case.", "These are calculated steps on ideal slabs, and no forecast of whether or where a film grows, even where the methods agree. A rule that we built on such steps called 22 of 50 published cases of selective deposition rightly (44%), where always saying “no selectivity” gets 25."], "doubts": ["This is one patch of 1.2 nm² of one glass, whose sites differ from each other and from other patches'."], "on_the_full_layer": {"the_layer_alone": {"room_above_the_roomiest_site_Å": 5.4, "gap_eV": {"r²SCAN+rVV10": 3.32, "HSE06-D3(BJ)": 4.17}, "band_edges_from_the_vacuum_eV": {"r²SCAN+rVV10": {"highest_filled": -5.82, "lowest_empty": -2.5}, "HSE06-D3(BJ)": {"highest_filled": -6.29, "lowest_empty": -2.13}}, "dipole_e_Å": -0.25}, "binding": {"value": {"quantity": "adsorption energy of the whole precursor, which is negative where it binds", "eV": {"r²SCAN+rVV10": -3.26, "HSE06-D3(BJ)": -3.34, "optB88-vdW": -3.09, "rev-vdW-DF2": -2.65, "ωB97M-V": -3.61}, "agreement": "The slab's 5 methods with dispersion agree on the sign, and span 0.96 eV, or 29% of r²SCAN+rVV10's value."}, "held_by": "bonding of its N to the face's Hf and bonding of its Hf to the face's O", "shortest_distances_Å": {"its N to the face's Hf": 2.28, "its Hf to the face's O": 2.21}, "height_of_its_Hf_above_the_undisturbed_layer's_highest_heavy_atom_Å": -0.4, "bader_charge_of_the_bound_molecule_e": 0.13}, "reactions": [{"sort": "scission of its Hf–NMe₂ bond", "equation": "Hf(NMe₂)₄ → Hf(NMe₂)₃* + NMe₂*", "outcome": "DFT converged a saddle. On the way in between the inhibitors, the potential found no hump that lay above both its own top of the reaction and a level 1.1 eV under the gas.", "doubts": ["Some of these results are doubtful; see the notes after them."], "values": [{"quantity": "energy of the saddle, from the layer and the gas apart", "eV": {"r²SCAN+rVV10": -1.95, "HSE06-D3(BJ)": -2.06, "optB88-vdW": -1.97, "rev-vdW-DF2": -1.51, "ωB97M-V": -2.13}, "agreement": "The slab's 5 methods with dispersion agree on the sign, and span 0.62 eV, or 32% of r²SCAN+rVV10's value."}, {"quantity": "barrier, from the bound precursor to the saddle", "eV": {"r²SCAN+rVV10": 1.31, "HSE06-D3(BJ)": 1.27, "optB88-vdW": 1.12, "rev-vdW-DF2": 1.14, "ωB97M-V": 1.47}, "agreement": "The slab's 5 methods with dispersion span 0.35 eV, or 27% of r²SCAN+rVV10's value."}, {"quantity": "that top less the same reaction's on the clean face, each from its own reactants apart, in its own cell and at its own best site, which needn't be the same one", "eV": {"r²SCAN+rVV10": 1.54, "HSE06-D3(BJ)": 1.59, "optB88-vdW": 1.37, "rev-vdW-DF2": 1.42, "ωB97M-V": 1.65}, "agreement": "The slab's 5 methods with dispersion agree on the sign, and span 0.28 eV, or 18% of r²SCAN+rVV10's value."}, {"quantity": "reaction energy with all the products on the surface, from the layer and the gas apart", "eV": {"r²SCAN+rVV10": -2.37, "HSE06-D3(BJ)": -2.49, "optB88-vdW": -2.34, "rev-vdW-DF2": -1.88, "ωB97M-V": -2.62}, "agreement": "The slab's 5 methods with dispersion agree on the sign, and span 0.74 eV, or 31% of r²SCAN+rVV10's value."}], "states": [{"state": "the reaction's top", "energy_eV": -1.95, "lengths_Å": {"Hf109–O82": 2.09, "N120–Hf74": 2.15, "Hf109–N120": 4.17, "O82–Hf74": 2.13}, "height_of_its_Hf_above_the_undisturbed_layer's_highest_heavy_atom_Å": -0.5, "other_changes_among_the_surface's_own_bonds": "Hf64–O82 parted", "bonded_neighbours_Å": {"Hf74": "O77 1.97, O66 2.06, O82 2.13, O72 2.16, O58 2.19, N120 2.15", "O82": "H108 0.98, Hf109 2.09, Hf74 2.13", "Hf109": "N129 2.02, N138 2.05, N111 2.18, O82 2.09, O72 2.18, C110 2.63, C130 2.83", "N120": "C121 1.45, C119 1.46, Hf74 2.15"}, "bader_charges_e": {"Hf74": 2.64, "O82": -1.35, "Hf109": 2.51, "N120": -1.24}, "gap_eV": {"r²SCAN+rVV10": 2.87, "HSE06-D3(BJ)": 3.8}, "dipole_e_Å": 0.27}, {"state": "the products on the surface", "energy_eV": -2.37, "lengths_Å": {"Hf109–O82": 2.06, "N120–Hf74": 2.33, "Hf109–N120": 4.6, "O82–Hf74": 2.14}, "height_of_its_Hf_above_the_undisturbed_layer's_highest_heavy_atom_Å": -0.5, "other_changes_among_the_surface's_own_bonds": "Hf64–O82 parted", "bonded_neighbours_Å": {"Hf74": "O77 1.95, O66 2.06, O58 2.06, O82 2.14, O72 2.15, N120 2.33", "O82": "H108 1.00, Hf109 2.06, Hf74 2.14", "Hf109": "N129 2.03, N138 2.05, N111 2.20, O82 2.06, O72 2.18, C110 2.73", "N120": "C119 1.46, C121 1.47, Hf73 2.31, Hf74 2.33"}, "bader_charges_e": {"Hf74": 2.62, "O82": -1.35, "Hf109": 2.53, "N120": -1.25}, "gap_eV": {"r²SCAN+rVV10": 3.3, "HSE06-D3(BJ)": 4.28}, "dipole_e_Å": 0.33}], "notes_on_the_results": {"doubts": ["Its saddle wasn't followed down to the reactants and the products."]}}, {"sort": "an attack at the S that anchors the inhibitor, with a ligand going to the face's Hf", "equation": "[C₄H₉S]* + Hf(NMe₂)₄ → NMe₂* + [C₄H₉S]Hf(NMe₂)₃"}], "rates": {"celsius": [150, 250, 350], "gas_pressure_Pa": 10, "log10_collisions_with_a_site_per_second": [4.1, 4.1, 4.0], "the_whole_molecule": {"vibrations": "estimated", "entropy_of_adsorption_J_per_mol_K_at_250_C_and_1_bar": -319, "desorption": {"log10_prefactor_per_second_at_250_C": 24.5, "arrhenius_activation_energy_eV_at_250_C": {"r²SCAN+rVV10": 3.11, "rev-vdW-DF2": 2.5, "optB88-vdW": 2.94, "HSE06-D3(BJ)": 3.18, "ωB97M-V": 3.45}, "log10_rate_constant_per_second": {"r²SCAN+rVV10": [-12.5, -5.4, -0.6], "rev-vdW-DF2": [-5.3, 0.4, 4.3], "optB88-vdW": [-10.5, -3.8, 0.7], "HSE06-D3(BJ)": [-13.4, -6.2, -1.3], "ωB97M-V": [-16.6, -8.8, -3.4], "spread": [11.3, 9.2, 7.7]}}, "log10_share_of_sites_taken_if_it_did_not_react": {"r²SCAN+rVV10": [0.0, 0.0, 0.0], "rev-vdW-DF2": [0.0, 0.0, -0.4], "optB88-vdW": [0.0, 0.0, 0.0], "HSE06-D3(BJ)": [0.0, 0.0, 0.0], "ωB97M-V": [0.0, 0.0, 0.0], "spread": [0.0, 0.0, 0.4]}}, "reactions": [{"equation": "Hf(NMe₂)₄ → Hf(NMe₂)₃* + NMe₂*", "note": "By r²SCAN+rVV10 at 150 °C its product mostly falls back, so its rate rests on the assumed further step, and would be higher if that is quicker.", "vibrations": "calculated and estimated", "over_its_transition_state_from_the_bound_molecule": {"log10_prefactor_per_second_at_250_C": 15.0, "arrhenius_activation_energy_eV_at_250_C": {"r²SCAN+rVV10": 1.28, "rev-vdW-DF2": 1.11, "optB88-vdW": 1.09, "HSE06-D3(BJ)": 1.24, "ωB97M-V": 1.44}, "log10_rate_constant_per_second": {"r²SCAN+rVV10": [-0.2, 2.7, 4.7], "rev-vdW-DF2": [1.8, 4.3, 6.0], "optB88-vdW": [2.0, 4.5, 6.2], "HSE06-D3(BJ)": [0.2, 3.1, 5.0], "ωB97M-V": [-2.1, 1.1, 3.4], "spread": [4.1, 3.4, 2.8]}}, "log10_reverse_rate_constant_per_second": {"r²SCAN+rVV10": [8.4, 9.3, 10.0], "rev-vdW-DF2": [8.9, 9.8, 10.4], "optB88-vdW": [8.9, 9.8, 10.4], "HSE06-D3(BJ)": [8.3, 9.3, 9.9], "ωB97M-V": [7.6, 8.7, 9.4], "spread": [1.3, 1.1, 1.0]}, "log10_rate_of_first_reaching_its_product_per_site_per_second": {"r²SCAN+rVV10": [-0.2, 2.7, 4.0], "rev-vdW-DF2": [1.8, 3.9, 4.0], "optB88-vdW": [2.0, 4.0, 4.0], "HSE06-D3(BJ)": [0.2, 3.0, 4.0], "ωB97M-V": [-2.1, 1.1, 3.3], "spread": [4.1, 2.9, 0.7]}, "log10_rate_per_site_per_second_if_it_were_the_only_reaction": {"r²SCAN+rVV10": [-8.6, -6.6, -5.3], "rev-vdW-DF2": [-7.2, -5.5, -4.8], "optB88-vdW": [-6.9, -5.3, -4.2], "HSE06-D3(BJ)": [-8.0, -6.2, -4.9], "ωB97M-V": [-9.7, -7.6, -6.1], "spread": [2.8, 2.3, 1.9]}}, {"equation": "[C₄H₉S]* + Hf(NMe₂)₄ → NMe₂* + [C₄H₉S]Hf(NMe₂)₃, where the inhibitor's group is in square brackets", "note": "Its energy rises all the way to its products, with no transition state.", "vibrations": "estimated", "desorption_of_its_by_product": {"log10_prefactor_per_second_at_250_C": 24.4, "arrhenius_activation_energy_eV_at_250_C": {"r²SCAN+rVV10": 1.31, "optB88-vdW": 1.29, "HSE06-D3(BJ)": 1.51, "ωB97M-V": 1.59}, "log10_rate_constant_per_second": {"r²SCAN+rVV10": [8.8, 11.8, "at once"], "rev-vdW-DF2": ["at once", "at once", "at once"], "optB88-vdW": [9.1, 12.0, "at once"], "HSE06-D3(BJ)": [6.5, 9.9, 12.2], "ωB97M-V": [5.4, 9.1, 11.5]}}, "log10_chance_that_a_colliding_molecule_reacts_before_it_leaves": {"r²SCAN+rVV10": [-2.3, -1.9, -2.4], "rev-vdW-DF2": [-4.2, -5.6, -6.5], "optB88-vdW": [-3.1, -2.6, -3.2], "HSE06-D3(BJ)": [-3.8, -3.2, -2.8], "ωB97M-V": [-2.4, -2.0, -1.7], "spread": [1.9, 3.7, 4.8]}, "log10_rate_per_site_per_second_if_it_were_the_only_reaction": {"r²SCAN+rVV10": [-14.8, -7.4, -3.1], "rev-vdW-DF2": [-9.5, -5.1, -2.6], "optB88-vdW": [-13.7, -6.5, -2.5], "HSE06-D3(BJ)": [-17.3, -9.3, -4.0], "ωB97M-V": [-19.0, -10.7, -5.1], "spread": [9.5, 5.6, 2.6]}}]}}, "run_times": ["annealing of the layer with the learned potential PET-MAD and D3(BJ) (108 atoms): 335 s on 16 vCPUs (AMD EPYC).", "search for the precursor's poses on the layer with the learned potential PET-MAD and D3(BJ) (145 atoms): 792 s on 16 vCPUs (AMD EPYC).", "search for the precursor's reaction in the layer with the learned potential PET-MAD and D3(BJ), 2 runs (145 atoms): 2,052 to 2,056 s each on 16 vCPUs (Intel Xeon).", "r²SCAN+rVV10 relaxation of a molecule in the DFT code, with the learned potential PET-MAD choosing the steps, 2 runs (37 to 42 atoms): 101 to 145 s each on 16 vCPUs (AMD EPYC, Intel Xeon).", "r²SCAN+rVV10 single point of a molecule in the DFT code, with a search for lower electronic states, 2 runs (37 to 42 atoms): 54 to 158 s each on 16 vCPUs (AMD EPYC, Intel Xeon).", "r²SCAN+rVV10 relaxation, with the learned potential PET-MAD choosing the steps, 8 runs (103 to 145 atoms): 48 to 346 s each on 16 vCPUs (AMD EPYC, Intel Xeon).", "anneals by molecular dynamics, and relaxations with a learned potential, and not DFT, 4 runs (145 atoms): 136 to 163 s each on one shared H100.", "r²SCAN+rVV10 single point, with a search for lower electronic states, 7 runs (103 to 145 atoms): 125 to 343 s each on 16 vCPUs (AMD EPYC, Intel Xeon).", "r²SCAN+rVV10 search for a saddle in the DFT code, with the learned potential PET-MAD choosing the steps, 2 runs (145 atoms): 748 to 1,268 s each on 16 vCPUs (AMD EPYC, Intel Xeon).", "r²SCAN+rVV10 held relaxation, with the learned potential PET-MAD choosing the steps, 2 runs (145 atoms): 56 to 99 s each on 16 vCPUs (AMD EPYC).", "rev-vdW-DF2 single point, with a search for lower electronic states (108 atoms): 157 s on 16 vCPUs (Intel Xeon).", "optB88-vdW single point, with a search for lower electronic states (108 atoms): 113 s on 16 vCPUs (Intel Xeon).", "HSE06-D3(BJ) single point, with a search for lower electronic states (108 atoms): 815 s on 16 vCPUs (Intel Xeon).", "ωB97M-V single point, with a search for lower electronic states (108 atoms): 3,787 s on 16 vCPUs (Intel Xeon).", "rev-vdW-DF2 single point of a molecule in the DFT code, with a search for lower electronic states, 2 runs (37 to 42 atoms): 31 to 112 s each on 16 vCPUs (AMD EPYC, Intel Xeon).", "optB88-vdW single point of a molecule in the DFT code, with a search for lower electronic states, 2 runs (37 to 42 atoms): 23 to 131 s each on 16 vCPUs (AMD EPYC, Intel Xeon).", "HSE06-D3(BJ) single point of a molecule in the DFT code, with a search for lower electronic states (37 atoms): 22 s on one H200.", "ωB97M-V single point of a molecule in the DFT code, with a search for lower electronic states (37 atoms): 55 s on one H200.", "HSE06-D3(BJ) single point of a molecule in the DFT code, with a search for lower electronic states (42 atoms): 74 s on 16 vCPUs (AMD EPYC).", "ωB97M-V single point of a molecule in the DFT code, with a search for lower electronic states (42 atoms): 238 s on 16 vCPUs (AMD EPYC).", "rev-vdW-DF2 single points on 6 structures in the DFT code, with a search for lower electronic states (145 atoms): 1,185 s on 16 vCPUs (Intel Xeon).", "optB88-vdW single points on 6 structures in the DFT code, with a search for lower electronic states (145 atoms): 1,331 s on 16 vCPUs (Intel Xeon).", "HSE06-D3(BJ) single points on 6 structures in the DFT code, with a search for lower electronic states (145 atoms): 10,010 s on 16 vCPUs (Intel Xeon).", "ωB97M-V single points on 6 structures in the DFT code, with a search for lower electronic states (145 atoms): 26,015 s on 16 vCPUs (Intel Xeon).", "r²SCAN+rVV10 force constants by finite differences in the DFT code, 5 runs (37 to 145 atoms): 765 to 3,630 s each on 16 vCPUs (AMD EPYC, Intel Xeon)."]}